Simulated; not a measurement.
{"formula": "C16H13Br2NO", "space_group": "P2_1/m", "property": "effective masses", "method": {"name": "r²SCAN+rVV10 without spin–orbit coupling or phonons, as the bare bands' conductivity masses, averaged over each edge's carriers at 300 K", "program": "The DFT code and BoltzTraP2 26.3.1"}, "notes": ["A carrier's mass is the harmonic mean over directions.", "The distance to the next band is the least at one k-point, among the states within 0.1 eV of the edge.", "The remaining notes are on the crystal's structure and ground state.", "In a crystal of molecules, the gap in r²SCAN+rVV10 was typically 35 to 45% narrower than by G₀W₀ in our tests."], "structure": {"cell": {"a": 8.54, "b": 6.772, "c": 12.288, "beta": 107.66}, "sites": [["C", "2e", 0.0155, 0.25, 0.3857], ["C", "2e", 0.1022, 0.25, 0.574], ["C", "2e", 0.1055, 0.25, 0.6878], ["C", "2e", 0.2027, 0.25, 0.4155], ["C", "2e", 0.247, 0.25, 0.5436], ["C", "2e", 0.2586, 0.25, 0.7709], ["C", "2e", 0.398, 0.25, 0.6259], ["C", "2e", 0.4029, 0.25, 0.7403], ["C", "2e", 0.6185, 0.25, 0.1477], ["C", "2e", 0.6719, 0.25, 0.0523], ["C", "2e", 0.7276, 0.25, 0.2589], ["C", "2e", 0.8396, 0.25, 0.0669], ["C", "2e", 0.8993, 0.25, 0.2721], ["C", "2e", 0.9522, 0.25, 0.1744], ["C", "4f", 0.2707, 0.0621, 0.3759], ["H", "2e", 0.0817, 0.25, 0.183], ["H", "2e", 0.2648, 0.25, 0.8605], ["H", "2e", 0.5108, 0.25, 0.6029], ["H", "2e", 0.5218, 0.25, 0.8048], ["H", "2e", 0.5832, 0.25, 0.9684], ["H", "2e", 0.7707, 0.25, 0.4181], ["H", "2e", 0.9929, 0.25, 0.7112], ["H", "4f", 0.2281, 0.0423, 0.2836], ["H", "4f", 0.2357, 0.5676, 0.4159], ["H", "4f", 0.4045, 0.0724, 0.4017], ["O", "2e", 0.6702, 0.25, 0.3477], ["N", "2e", 0.9646, 0.25, 0.4762], ["Br", "2e", 0.3891, 0.25, 0.1242], ["Br", "2e", 0.9132, 0.25, 0.9356]], "relaxed_in": "r²SCAN+rVV10", "starting_structure": "a measured one from the Crystallography Open Database"}, "values": {"electron_mass_mₑ": 4.4, "electron_masses_by_direction_mₑ": {"at 5° from [101]": 2.6, "along b": 4.2, "at 16° from [10−1]": 19}, "electron_density_of_states_mass_mₑ": 4.0, "effective_density_of_conduction_states_at_300_K_per_cm3": 2e+20, "conduction_bottom_at": "Γ", "distance_to_the_next_conduction_band_eV": 0.08, "hole_mass_mₑ": 4.7, "hole_masses_by_direction_mₑ": {"along b": 1.9, "at 3° from c": 13, "at 3° from the normal to the bc plane": 44}, "hole_density_of_states_mass_mₑ": 5.6, "effective_density_of_valence_states_at_300_K_per_cm3": 3.3e+20, "valence_top_at": "Γ", "distance_to_the_next_valence_band_eV": 0.09}, "ground_state": {"method": "r²SCAN+rVV10", "program": "dft", "energy_above_hull_meV_per_atom": 232, "magnetic_order": "none"}, "notes_on_the_results": {"on_the_method": {"known_error": "We have no test on crystals of molecules or on bands as narrow as its electrons' and holes', whose masses depend strongly on the functional, and whose real carriers often hop as small polarons."}}, "run_times": {"this_property": ["r²SCAN+rVV10 single point with band energies, 6 runs (66 atoms, 18 k-points): from 6 s (bands at 1 k-point) to 67 s (bands at 320 k-points) on 16 vCPUs, summing to 3.7 min.", "BoltzTraP2, band interpolation and Boltzmann transport (66 atoms, 4 bands, 266 irreducible k-points): 4 s on 4 vCPUs (AMD EPYC).", "Together these used 59 vCPU-minutes."]}}